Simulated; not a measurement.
{"formula": "BaMgTe2", "space_group": "Pnma", "property": "point defect", "of": {"defect": "Cr on Mg's site"}, "method": {"name": "r²SCAN+rVV10 supercell at one k-point, searched from several starting structures in PBEsol, corrected for its size, and set against HSE06's band edges", "program": "VASP 6.6.1, with our DFT code for the band edges and the permittivity, and pydefect 0.10.1 for the correction", "known_error": "Twenty-nine levels of Ti to Cu, nearly all in tetrahedral semiconductors, were 0.2 eV from measured ones on average, but both in gaps of over 3.5 eV were 0.8 too high; formation energies were 0.5 eV off for Schottky and Frenkel pairs, nearly all in halides, and a like calculation of neutral oxygen vacancies was 0.8 eV off."}, "notes": ["Charges from +4 to −2 were calculated, in a supercell of 64 atoms whose images lie 12.2 Å apart. There, at one mean-value k-point, away from Γ, VASP relaxed 40 defect structures with PBEsol, and then, with r²SCAN+rVV10, the best at each charge that the defect held. A relaxation stops, often at its first step in the second functional, once it is predicted to gain under 4 meV more in the first or 8 meV in the second, and that gain is counted. One that runs out of steps may have up to 50 meV left. The size correction (after Kumagai and Oba) uses a static permittivity of 11 to 25 by axis.", "Where Cr has a partly filled d or f shell, its levels are less sure, since r²SCAN misplaces such a shell.", "Only the nearest neighbours are listed, so longer bonds may be left out.", "The remaining notes are on the crystal's structure and ground state.", "The gap in r²SCAN+rVV10 is typically 20 to 30% too narrow, by our tests.", "With spin–orbit coupling a gap in r²SCAN+rVV10 is usually too narrow, so it needn't be nearer the real one than the gap without."], "caution": "Some of these results are doubtful; see the notes after them.", "values": {"stable_charges": null, "transition_levels": null, "formation_energy_with_fermi_level_at_valence_band_top_eV": null, "formation_energy_with_fermi_level_in_mid_gap_eV": null}, "structure": {"cell": {"a": 8.009, "b": 4.632, "c": 14.987}, "sites": [["Ba", "4c", 0.1248, 0.25, 0.1408], ["Mg", "4c", 0.4112, 0.25, 0.8927], ["Te", "4c", 0.1259, 0.25, 0.7535], ["Te", "4c", 0.2201, 0.25, 0.4765]], "relaxed_in": "r²SCAN+rVV10", "starting_structure": "a calculated one from the Alexandria database"}, "ground_state": {"method": "r²SCAN+rVV10", "program": "our DFT code", "energy_above_hull_meV_per_atom": 37, "magnetic_order": "none"}, "notes_on_the_results": {"notes": ["The band edges are HSE06's, by our DFT code, 1.9 eV apart. Aligned by the mean electrostatic potential, HSE06's valence-band top lies 0.27 eV below r²SCAN+rVV10's, and its conduction-band bottom 0.14 eV above r²SCAN+rVV10's, whose gap is 1.55 eV with the supercell's settings. These values leave out spin–orbit coupling, which narrows the ground state's gap by 0.12 eV. Unless it is said below, a deep level stays put while those edges move, so its depth changes by that edge's shift.", "The defect's levels aren't settled, since at a charge of +2 a run didn't finish or didn't settle.", "The study goes on without counting those runs of the defect, so none of the numbers below is settled. That leaves no calculated state at a charge of +2, though one there may be stable. It may lie far lower, so any formation energy below may be far too high, and any charge beyond those that were calculated is a guess. As the Fermi level rises through the gap, the defect's charge goes from +1 to 0, then −1. (+1/0) lies 0.28 eV above the valence-band top and 1.67 eV below the conduction-band bottom. (0/−1) lies 1.43 eV above the valence-band top and 0.52 eV below the conduction-band bottom.", "At a charge of +1, with three unpaired electrons and 88% of the atoms' spin on one Cr, it has 5 Te at 2.66 to 2.95 Å, where Mg had 5 Te at 2.79 to 3.16 Å. At a charge of 0, with four unpaired electrons and 94% of the atoms' spin on one Cr, it has 5 Te at 2.76 to 2.96 Å, where Mg had 5 Te at 2.79 to 3.16 Å. At a charge of −1, with five unpaired electrons and 97% of the atoms' spin on one Cr, it has 5 Te at 2.80 to 3.21 Å, where Mg had 5 Te at 2.79 to 3.16 Å.", "Formation energy, not settled: 0.35 eV with the Fermi level in mid-gap (0.07 eV at the valence-band top and −0.17 eV at the conduction-band bottom), under the conditions of growth that favour the defect most, with chemical potentials, counted from the elements at 0 K, of 0.00 eV for Cr and −1.26 eV for Mg, in equilibrium with elemental Cr, solid MgTe from the Materials Project and solid Cr₃Te₄ from the Materials Project. Where the energy is below zero, the defect would form until it had moved the Fermi level. These energies put the crystal 37 meV per atom above its competing phases of other formulas, so it is taken as level with them, which narrows the chemical potentials' range or fixes them.", "At a charge of −1 the defect can capture a hole from the valence-band top, which frees 1.43 eV. Its luminescence isn't settled, since its levels aren't, so these numbers are only for information. The atoms then move, by 6.0 amu^½ Å in mass-weighted distance, and give 0.49 eV to phonons, so the emission peaks at 0.94 eV. Of that relaxation, 0.15 eV is the correction for the cell's size, mostly for the ions' polarisation beyond it. The motion and its forces are only those within the cell. By the forces that set off that motion, the phonons' mean energy is 14 meV, and so the Huang–Rhys factor is 35. That makes the band 0.20 eV wide at half its height in the cold, and 0.38 eV at 300 K. The two states' parabolas cross 0.44 eV up, which is the classical barrier to capture without light. Any error in HSE06's gap passes into these energies."]}, "run_times": {"this_property": ["Our DFT code, r²SCAN single point, 2 runs (16 atoms): 25 s (24 k-points) and 34 s (72 k-points) on 4 vCPUs (Intel Xeon).", "Our DFT code, r²SCAN single point with band energies (16 atoms, 24 k-points, bands at 86 k-points): 40 s on 4 vCPUs (Intel Xeon 6975P-C).", "Our DFT code, r²SCAN single point with band energies (16 atoms, 24 k-points, bands at 7 k-points): 5 s on 16 vCPUs (AMD EPYC).", "Our DFT code, HSE06 single point (16 atoms, 30 k-points): 90 s on 32 vCPUs (AMD EPYC).", "Our DFT code, r²SCAN single point with band energies (16 atoms, 32 k-points, bands at 4 k-points): 21 s on 4 vCPUs (AMD EPYC).", "Our DFT code, r²SCAN DFPT Γ-point phonons, permittivity and Born charges with their ground state (16 atoms, 30 k-points, further k-points of its own for the field's response): 86 s on 16 vCPUs (AMD EPYC).", "pydefect, finite-size charge corrections, 42 runs: 2 to 3 s each on 4 vCPUs, summing to 98 s.", "Its runs, timed or not, include those on the perfect crystal, and any on an element, but not those behind its hull of competing phases."]}}